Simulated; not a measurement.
{"formula": "Cu2MgSiSe4", "space_group": "Pmn2_1", "property": "point defect", "of": {"defect": "Cr on Mg's site"}, "method": {"name": "DD-RSH-CAM supercell at one k-point, with the atoms relaxed from where r²SCAN left them after a search in PBEsol, and corrected for its size, with r²SCAN's changes of energy in a larger supercell of 160 atoms", "program": "Our DFT code for the hybrid's energies, with VASP 6.6.1 for the search and the defect's orbitals, our DFT code for the band gap and the permittivities, and pydefect 0.10.1 for the correction", "known_error": "Only four levels of V to Ni in semiconductors were checked, which were 0.5 eV from measured ones on average and up to 1.2; those tests had no larger supercell and no relaxation in the hybrid. Those checks against measurement, and any on this hybrid's levels in the notes, took its energies from VASP, and weren't repeated with our DFT code's, which are used here."}, "notes": ["Charges from +4 to −4 were calculated, in a supercell of 64 atoms whose images lie 12.3 Å apart. There, at one mean-value k-point, away from Γ, VASP relaxed 61 defect structures with PBEsol, and then, with r²SCAN, the best at each charge that the defect held. A relaxation stops, often at its first step in the second functional, once it is predicted to gain under 4 meV more in the first or 8 meV in the second, and that gain is counted. One that runs out of steps may have up to 50 meV left. The size correction (after Kumagai and Oba) uses a static permittivity of 8.8 to 9.3 by axis.", "Where Cr has a partly filled d or f shell, its levels are less sure, since its starting structures and spins come from semilocal functionals, and a hybrid too can misplace such a shell.", "Only the nearest neighbours are listed, so longer bonds may be left out.", "The remaining notes are on the crystal's structure and ground state.", "r²SCAN puts Cu's and Ag's filled d levels too high, so such a compound's gap is typically 0.6 to 1.1 eV too narrow, and can close."], "values": {"host_band_gap_eV": 2.89, "stable_charges": [0, -1], "transition_levels": [{"charges": "0/-1", "above_valence_band_eV": 2.14, "below_conduction_band_eV": 0.75}], "capture_of_a_carrier": {"charge_before": -1, "captures": "hole", "zero_phonon_line_eV": 2.14, "relaxation_energy_eV": 0.16, "mean_phonon_energy_meV": 36, "huang_rhys_factor": null, "classical_barrier_to_nonradiative_capture_eV": null, "emission_peak_if_radiative_eV": 1.98, "emission_width_at_300_K_eV": 0.23}}, "structure": {"cell": {"a": 7.955, "b": 6.782, "c": 6.514}, "sites": [["Cu", "4b", 0.2474, 0.177, 0], ["Mg", "2a", 0, 0.3461, 0.4889], ["Si", "2a", 0, 0.6764, 0.9913], ["Se", "2a", 0, 0.3533, 0.8868], ["Se", "2a", 0, 0.6967, 0.344], ["Se", "4b", 0.2315, 0.8409, 0.8678]], "relaxed_in": "r²SCAN", "starting_structure": "a measured one from the Crystallography Open Database"}, "ground_state": {"method": "r²SCAN", "program": "our DFT code", "energy_above_hull_meV_per_atom": 14, "magnetic_order": "none"}, "notes_on_the_results": {"notes": ["VASP then relaxed the perfect cell and six of the defect's structures in DD-RSH-CAM, on the same lattice. The perfect cell's atoms moved by up to 0.05 Å, which gained 0.35 eV, and the defect's structures were given the same moves beforehand. The valence-band top is the perfect cell's highest level, moved by r²SCAN's step from its k-point to the true top. The gap of 2.89 eV is DD-RSH-CAM's by our DFT code on r²SCAN's structure, plus the 0.13 eV by which relaxing widened it at the cell's k-point. DD-RSH-CAM's share of exact exchange falls from 100% at short range to 14% at long range, which is the inverse of the crystal's electronic permittivity, and is half way between at 0.4 Å. In our tests DD-RSH-CAM gives Cu₂O its measured gap, but makes those of CuCl, CuBr and CuI 0.5 to 0.8 eV too wide. Our DFT code then relaxed each of VASP's DD-RSH-CAM supercells further, with its own PAW files, starting from VASP's spins, and sought no other spin. The hybrid's structures, energies and forces, the potentials for its size corrections and the perfect cell's moves, gain and levels are all our DFT code's. VASP's runs give only the shapes and heights of the defect's orbitals, which decide whether a state counts, and the atoms' shares of the spin.", "With r²SCAN, VASP also relaxed the states that are stable or nearly so in a larger supercell, of 160 atoms whose images lie 15.9 Å apart, and corrected them likewise. That changed their energies by +0.04 eV at +1, +0.01 eV at 0 and −0.03 eV at −1. DD-RSH-CAM wasn't run in that cell, and its energies at those charges are given the same changes.", "As the Fermi level rises through the gap, the defect's charge goes from 0 to −1. (0/−1) lies 2.14 eV above the valence-band top and 0.75 eV below the conduction-band bottom. No positive state was found to be stable in the gap.", "Counting from the valence-band top, the study from r²SCAN's energies, in HSE06's gap of 2.1 eV, has (0/−1) at 1.37 eV. That puts (0/−1) 0.73 eV below HSE06's conduction-band bottom.", "At a charge of 0, with four unpaired electrons and 97% of the atoms' spin on one Cr, it has 4 Se at 2.52 to 2.61 Å, where Mg had 4 Se at 2.53 to 2.59 Å. At a charge of −1, with five unpaired electrons and 96% of the atoms' spin on one Cr, it has 4 Se at 2.59 to 2.62 Å, where Mg had 4 Se at 2.53 to 2.59 Å.", "In DD-RSH-CAM some of the charge is in a band at a charge of +1, so that state is left out.", "At a charge of −1 the defect can capture a hole from the valence-band top, which frees 2.14 eV. The atoms then move, and give 0.16 eV to phonons, so the emission peaks at 1.98 eV. Of that relaxation, 0.06 eV is the correction for the cell's size, mostly for the ions' polarisation beyond it. The motion and its forces are only those within the cell. By the forces that set off that motion, the phonons' mean energy is 36 meV. That makes the band 0.18 eV wide at half its height in the cold, and 0.23 eV at 300 K. The classical barrier to capture and the Huang–Rhys factor are too sensitive to the small forces that were left on the initial structure to be given. Any error in DD-RSH-CAM's gap passes into these energies. Stiff modes rule the phonons' mean energy, so a Huang–Rhys factor made from it would be a lower bound. This isn't the light of a transition within Cr's own d or f shells, which wasn't calculated. This hybrid's light wasn't checked against measurement.", "These further numbers aren't settled. A state at a charge of +1 isn't counted, since some of the charge is in a band. If it is counted, then by DD-RSH-CAM's own states, at +1, 0, −1, −2 and −4, (+1/0) lies 0.06 eV above the valence-band top. The energy of so spread a hole depends on the cell. At its one k-point, the perfect crystal's highest filled level lies 0.12 eV below the valence-band top, and the hole gains up to 0.23 eV by exchange with itself."]}, "run_times": {"this_property": ["Our DFT code, r²SCAN DFPT permittivity and Born charges with their ground state (16 atoms, 72 k-points, further k-points of its own for the field's response): 7 s on one H100 GPU.", "Our DFT code, RPA@r²SCAN dielectric matrix at one q-point with its ground state (16 atoms, 2 k-points, 1,466 empty bands, 150 eV screening cutoff): 36 s on 16 vCPUs (AMD EPYC).", "Our DFT code, DD-RSH-CAM single point (16 atoms, 54 k-points): 2.6 min on 16 vCPUs (AMD EPYC).", "Our DFT code, DD-RSH-CAM's screened stand-in single point with band energies (16 atoms, 54 k-points, bands at 5 k-points): 4.6 min on 16 vCPUs (AMD EPYC).", "Our DFT code, r²SCAN single point (16 atoms, 36 k-points): 23 s on 4 vCPUs (AMD EPYC).", "Our DFT code, HSE06 single point with band energies (16 atoms, 54 k-points, bands at 5 k-points): 5.0 min on 16 vCPUs (AMD EPYC).", "Our DFT code, r²SCAN single point with band energies (16 atoms, 54 k-points, bands at 4 k-points): 20 s on 4 vCPUs (AMD EPYC).", "Our DFT code, r²SCAN DFPT Γ-point phonons, permittivity and Born charges with their ground state (16 atoms, 72 k-points, further k-points of its own for the field's response): 10 min on 4 vCPUs (Intel Xeon 6975P-C).", "pydefect, finite-size charge corrections, 65 runs: 1 to 4 s each on 4 vCPUs, summing to 2.8 min.", "pydefect, finite-size charge corrections, 6 runs: 2 to 5 s each on 16 vCPUs, summing to 17 s.", "Our DFT code, DD-RSH-CAM single point of a supercell (64 atoms, 1 k-point): 15 min on 4 vCPUs (Intel Xeon).", "Our DFT code, DD-RSH-CAM single point of a supercell (64 atoms, 1 k-point, spin-polarised): 7.3 min on 16 vCPUs (Intel Xeon).", "Our DFT code, DD-RSH-CAM further relaxation of a supercell's atoms, 4 runs (64 atoms, 1 k-point): from 27 min (2 steps) to 3.3 h (spin-polarised, 3 steps) on 4 vCPUs (Intel Xeon), summing to 6.5 h.", "Our DFT code, DD-RSH-CAM further relaxation of a supercell's atoms, 4 runs (64 atoms, 1 k-point): from 14 min (spin-polarised, 3 steps) to 52 min (spin-polarised, 4 steps) on 16 vCPUs (Intel Xeon), summing to 2.1 h.", "Its runs, timed or not, include those on the perfect crystal, and the semilocal search for the defect's structures."]}}